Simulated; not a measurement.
{"defect": "a vacancy of O", "place": "4.1 Å from the electrode's outer plane at interface 1, in the amorphous Al₂O₃", "stack": "amorphous Al₂O₃ between TaN(001) electrodes with 4.8 more O per nm²", "series": ["A vacancy of O, in a stack of amorphous Al₂O₃ between TaN(001) electrodes with 4.8 more O per nm², by its depth"], "model": "The clean cell has 327 atoms and an area of 126 Å², with sides of 11.2 and 11.2 Å. It repeats the electrode and the oxide with no vacuum, so it's a shorted capacitor with two interfaces, whose outer planes of metal are 19.5 Å apart. The electrode is 5 atomic planes of stoichiometric rock-salt TaN(001). It has r²SCAN's lattice. The oxide has 6 O atoms beyond its formula for each interface. So thin a glass lies partly in layers along the electrodes. In r²SCAN this glass's bands lie about 0.4 eV higher in its middle than near its faces, which a charged defect feels, and which the given edges average out. The learned potential PET-MAD melted the oxide and cooled it over 19 ps to its bulk's density, with springs that kept the electrode whole and the layers from mixing. r²SCAN took the lowest of 3 such stacks, tried 28 local disturbances on it (none of the last round lowered it by over 0.06 eV), and relaxed its atoms and period. It is one model, and a real interface has many structures. A barrier comes from a straight line through the oxide's inner potentials, extended towards the metal, though in a glass they can bend. ", "method": "Plane-wave PAW DFT, with waves that fade out about a cutoff of 510 eV and end at 561, a shifted 2×2×1 k-mesh and 0.2 eV of Gaussian smearing, extrapolated to none. The meta-GGA r²SCAN and the screened hybrid HSE06 each relaxed all the atoms, and the meta-GGA LAK is a single point on r²SCAN's structures. Each functional's last run had a search for lower electronic states, and a free spin unless a note says otherwise. A hybrid gives the oxide the widest gap of these, and is the least suited to the metal. The learned potential PET-MAD relaxed 16 starts at this site. r²SCAN relaxed 4 of the resulting forms and the unrelaxed site, and then the lowest with its ions moved as for a higher and a lower charge. HSE06 began from r²SCAN's lowest, from any near rival of another charge, from the unrelaxed site, and with those moves if a level lay near the Fermi level. Before r²SCAN's lowest form was chosen, another learned potential relaxed 64 distortions of the best so far, and r²SCAN relaxed 1 of the new forms that it gave. The lattice is the clean stack's. Every formation energy includes r²SCAN's step to a 4×4×1 mesh, which is +0.04 eV. The oxide's band edges are its bulk's in the same functional, lined up by the potential at its inner atoms. A glass's lie in the tails of its bands. The cell is neutral, so any charge on the defect comes from the electrodes, whose Fermi level sets it. Every value is for this cell's 8.0 × 10¹³ defects per cm², with no correction to a lone defect. Inside the oxide that density favours smaller charges, lowers a positive defect's levels and raises a negative one's. No value has vibrations or temperature.", "known_errors": "Against 10 measured barriers for electrons, in stacks with stoichiometric interfaces, HSE06 was 1.34 eV off on average (42% of their size), mostly too low. That failed our check, as it did no better between like cases than predicting no change. Against 8 measured barriers for electrons, in stacks with oxidised interfaces, HSE06 was 0.80 eV off on average (25% of their size), mostly too low. That failed our check, as it did no better between like cases than predicting no change. A defect's shift of the barrier had the measured sign in 9 of 9 cases in HSE06, as a median over sites, though 7 of those medians were under 0.1 eV. No formation energy or size of a shift was checked. Where this model's barriers differ from a real gate's, a defect inside the oxide can take another charge there, and its energy differs by about its charge times that. In r²SCAN, doubling the cell's area (at one k-point) lowered the formation energies of charged defects inside the oxide by 0.07 to 0.21 eV in HfO₂ (four cases, averaging 3.5% of their mean size) and by 0.4 to 0.5 eV in SiO₂ (three, 23%). It moved two in amorphous Al₂O₃ by −0.1 and +0.7 eV, the second of which had rebuilt the small cell's glass, and two at an interface by up to 0.06 eV. A harder search, from other random starts, agreed within 0.02 eV in 22 of 23 sampled cases, and lowered one O vacancy in a glass by 1.4 eV (23%). Both used only PET-MAD. Further starts from another learned potential lowered 5 of 50 cases by over 0.1 eV, by a median of 0.4 eV (19%) and up to 4.8, and the method says whether this case had those. No search annealed, so a lower form can still be missed, above all in a glass.", "conventions": "A formation energy exchanges atoms with O₂ molecules. Edges and peaks count from the Fermi level, and the near atoms' places from the defect, with z rising through the oxide from interface 1 to 2. The barrier runs from the Fermi level to the oxide's conduction edge, and HSE06's is for its own relaxed stack. The bands' shift fades towards a far electrode because the two are shorted. The barrier's shift follows that of the bands back to the nearer interface, and a positive one raises the electrode's effective work function. A peak is one in the density of Kohn–Sham states on the oxide's atoms near the defect, between −5 and +2.8 eV, and isn't a charge transition level. An orbital of both spins that lay wholly on those atoms would count as two states. The energy of moving this site's O atom elsewhere is the vacancy's formation energy plus that of the O in its new place, in a separate cell with r²SCAN's structure, so the two don't interact. A negative scavenging energy means that the electrode's interior would take it. An O that is added at the interface often takes another's site and pushes that one along it or into the oxide, so its energy depends on this model's structure.", "the_site_in_the_clean_stack_in_r²SCAN": [{"atom": "O219", "bonds_angstrom": ["Al 1.78", "Al 1.89", "Al 1.94"], "bader_charge": -1.73}], "formation_energy_eV": {"HSE06": 6.65, "LAK": 7.01, "r²SCAN": 6.99}, "scavenging_energies_eV": {"between the electrode's inner atoms": {"HSE06": 6.17, "LAK": 5.55, "r²SCAN": 6.0}}, "moving_its_O_to_the_nearer_interface_eV": {"HSE06": 4.28, "LAK": 4.05, "r²SCAN": 4.09}, "shift_of_that_barrier_eV": {"LAK": -0.03, "r²SCAN": -0.04}, "agreement_of_the_functionals": {"formation_energy": "the same sign in all, with a spread of 0.36 eV, or 5% of its mean size", "shift_of_the_barrier": "the same sign in all, with a spread of 0.03 eV"}, "relaxed_structure": {"HSE06": {"bonds_angstrom": {"Al310": {"O238": 1.78, "O235": 1.85, "O237": 1.87}, "Al185": {"O205": 1.79, "O160": 1.84, "O176": 1.93}, "Al217": {"O143": 1.86, "O190": 1.9, "O197": 1.93, "O254": 1.96, "O304": 2.03}}, "distances_across_the_vacancy_angstrom": {"Al185–Al217": {"now": 3.07, "clean": 2.97}, "Al310–Al217": {"now": 3.11, "clean": 3.17}, "Al310–Al185": {"now": 3.07, "clean": 3.27}}, "largest_move_of_a_host_atom_angstrom": {"within 5 Å": 0.16, "beyond": 0.35}, "near_atoms_angstrom": {"Al310": [-1.06, 0.71, -1.01], "Al185": [-0.21, -0.02, 1.85], "Al217": [1.96, 0.44, -0.27], "O254": [1.96, -1.52, -0.24], "Al163": [0.35, -2.51, -0.31], "O205": [0.19, 1.71, 2.04], "O304": [2.12, 0.13, 1.73], "O143": [1.58, 2.26, -0.12], "O151": [0.03, -2.29, 1.64], "O222": [-1.6, -2.32, -0.19], "O176": [-2.08, -0.48, 1.97], "O238": [-0.51, 1.96, -2.15], "O235": [-2.07, -0.35, -2.13], "O237": [-2.42, 1.84, -0.4], "O190": [2.2, 0.38, -2.15], "O192": [0.27, -2.36, -2.09], "Al188": [-1.84, -2.54, 1.58], "O160": [-0.22, -0.37, 3.66], "O197": [3.87, 0.67, -0.27]}}, "r²SCAN": {"bonds_angstrom": {"Al310": {"O238": 1.78, "O235": 1.85, "O237": 1.87}, "Al185": {"O205": 1.79, "O160": 1.84, "O176": 1.94, "O151": 2.25, "O304": 2.29}, "Al217": {"O190": 1.87, "O143": 1.9, "O197": 1.95, "O254": 1.97, "O304": 2.04}}, "distances_across_the_vacancy_angstrom": {"Al185–Al217": {"now": 3.03, "clean": 2.97}, "Al310–Al217": {"now": 3.07, "clean": 3.17}, "Al310–Al185": {"now": 3.13, "clean": 3.28}}, "largest_move_of_a_host_atom_angstrom": {"within 5 Å": 0.16, "beyond": 0.18}}}, "other_minima_without_the_electronic_search": {"HSE06": [{"eV_higher": 0.07}, {"eV_higher": 0.55}], "r²SCAN": [{"eV_higher": 0.23}, {"eV_higher": 0.63}, {"eV_higher": 1.22}]}, "electrons": {"HSE06": {"peaks_that_it_adds_in_that_gap": [{"eV": -1.83, "state": "filled", "states_on_the_near_atoms": 1.9, "mostly_on": ["Al310", "Al185"]}], "bader_electrons_gained_by_the_electrode": 0.01, "bader_charges": {"Al310": 1.39, "Al185": 2.29, "Al217": 2.51}, "their_changes_from_the_clean_stack": {"Al310": -1.17, "Al185": -0.29, "Al217": -0.08}, "spin_on_the_near_atoms_muB": 0.0, "shift_of_the_oxide's_bands_eV_by_distance_from_that_interface": {"5 Å": -0.01, "8 Å": -0.02, "10 Å": 0.0, "13 Å": 0.02, "16 Å": 0.03}}, "LAK": {"peaks_that_it_adds_in_that_gap": [{"eV": -1.69, "state": "filled", "states_on_the_near_atoms": 1.8, "mostly_on": ["Al310", "Al185", "Al217"]}], "bader_electrons_gained_by_the_electrode": 0.0, "bader_charges": {"Al310": 1.33, "Al185": 2.33, "Al217": 2.52}, "their_changes_from_the_clean_stack": {"Al310": -1.25, "Al185": -0.27, "Al217": -0.08}, "spin_on_the_near_atoms_muB": 0.0, "shift_of_the_oxide's_bands_eV_by_distance_from_that_interface": {"5 Å": 0.0, "8 Å": -0.03, "10 Å": -0.03, "13 Å": -0.03, "16 Å": -0.03}}, "r²SCAN": {"those_edges_as_the_layer_of_defects_shifts_them_eV": {"valence": -3.09}, "peaks_that_it_adds_in_that_gap": [{"state": "filled", "states_on_the_near_atoms": 1.8, "mostly_on": ["Al310", "Al185", "Al217"]}], "bader_electrons_gained_by_the_electrode": 0.01, "bader_charges": {"Al310": 1.38, "Al185": 2.32, "Al217": 2.5}, "their_changes_from_the_clean_stack": {"Al185": -0.28, "Al217": -0.1}, "spin_on_the_near_atoms_muB": 0.0, "shift_of_the_oxide's_bands_eV_by_distance_from_that_interface": {"5 Å": -0.01, "8 Å": -0.04, "10 Å": -0.03, "13 Å": -0.03, "16 Å": -0.03}}}, "run_times": ["search of the defect's forms with the learned potential PET-MAD, 3 runs (326 to 328 atoms): 418 to 902 s each on 16 vCPUs (AMD EPYC).", "relaxation with r²SCAN, 17 runs (327 to 328 atoms): 197 to 1,706 s each on 16 vCPUs (AMD EPYC, Intel Xeon).", "single point with r²SCAN, 9 runs (326 to 328 atoms): 277 to 2,709 s each on 32 vCPUs (AMD EPYC, Intel Xeon).", "relaxation with r²SCAN, 8 runs (326 atoms): 598 to 1,221 s each on 32 vCPUs (AMD EPYC, Intel Xeon).", "relaxations with a learned potential, and not DFT, 3 runs (326 to 328 atoms): 15 to 16 s each on one shared H100.", "single point with HSE06, 5 runs (326 to 328 atoms): 184 to 240 s each on one H200.", "relaxation with HSE06, 6 runs (326 to 327 atoms): 36 to 144 s each on one H200.", "single point with LAK, 5 runs (326 to 328 atoms): 797 to 2,837 s each on 32 vCPUs (AMD EPYC, Intel Xeon).", "survey of an interstitial's places with the learned potential PET-MAD, 2 runs (328 atoms): 178 to 303 s each on 16 vCPUs (AMD EPYC).", "single point with PBEsol, 3 runs (327 to 328 atoms): 501 to 1,352 s each on 32 vCPUs (AMD EPYC)."]}